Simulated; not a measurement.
{"material": "amorphous Sb₃₃Ge₃₂S₃₅", "nominal_atomic_percent": {"Ge": 32.0, "S": 35.0, "Sb": 33.0}, "how_its_cells_were_made": "A learned potential (a NEP) cooled 6 melts of about 100 atoms (starting temperature 1200 K) at 0.7 K/ps, under 0.3 GPa, and another, PET-MAD, annealed them. VASP, in r²SCAN+rVV10 without spin, then relaxed each glass's atoms and volume at 0 K. The melts were cooled under a load, which was chosen to bring six trial glasses near their measured densities. So fast a quench leaves more disorder than a real glass has, and the composition may really crystallise or unmix.", "cell": "Number 6 of 6. One cell's values scatter about the glass's.", "atoms_in_the_cell": {"Ge": 33, "S": 36, "Sb": 34}, "structure": {"method": "A learned potential's quench, last relaxed in r²SCAN+rVV10 by our DFT code.", "cubic_cell_side_angstrom": 14.05, "positions_angstrom": {"Ge": [[3.42, 2.69, 6.19], [5.29, 7.02, 3.51], [1.37, 6.63, 3.69], [13.05, 12.05, 6.36], [1.92, 2.43, 4.25], [7.3, 3.77, 4.93], [4.99, 0.75, 12.28], [0.02, 10.67, 2.81], [4.52, 13.72, 7.94], [3.98, 12.24, 4.53], [13.73, 12.9, 12.47], [0.41, 8.9, 0.95], [2.48, 0.04, 3.47], [13.05, 5.7, 1.84], [1.39, 6.75, 9.98], [11.56, 7.62, 12.65], [3.41, 1.24, 9.46], [10.2, 1.07, 13.03], [7.54, 13.65, 0.54], [5.96, 8.6, 1.65], [10.6, 5.24, 2.42], [11.14, 13.27, 9.04], [3.27, 6.16, 7.0], [4.62, 4.84, 2.48], [13.99, 1.62, 7.29], [3.01, 0.77, 13.83], [10.27, 2.54, 3.84], [8.34, 6.29, 2.04], [1.51, 12.89, 0.01], [10.58, 2.77, 9.74], [11.66, 5.87, 10.9], [5.46, 12.56, 11.25], [0.74, 9.39, 12.56]], "S": [[2.11, 2.6, 8.1], [7.38, 6.32, 4.17], [4.72, 4.47, 6.48], [1.97, 7.39, 1.5], [0.68, 13.69, 6.46], [1.65, 7.34, 12.11], [11.74, 10.74, 2.84], [12.12, 1.37, 4.33], [4.88, 2.41, 10.68], [10.23, 3.68, 7.71], [9.74, 13.84, 0.9], [1.96, 0.66, 10.99], [10.31, 4.66, 4.63], [13.14, 8.19, 5.15], [10.34, 4.16, 11.48], [8.15, 11.91, 3.68], [3.46, 6.26, 9.26], [4.97, 1.05, 6.2], [7.11, 4.75, 9.29], [8.46, 1.57, 4.52], [8.27, 8.54, 1.77], [1.91, 2.73, 13.61], [3.97, 0.77, 1.86], [9.83, 13.79, 7.26], [1.3, 5.25, 6.38], [12.35, 7.73, 0.84], [0.39, 8.1, 8.48], [2.41, 4.3, 2.97], [12.4, 11.48, 8.45], [12.71, 0.99, 12.9], [10.29, 3.08, 1.68], [8.69, 1.61, 10.02], [6.83, 1.43, 13.4], [5.98, 3.18, 3.13], [3.13, 10.64, 3.19], [13.11, 4.56, 13.87]], "Sb": [[12.56, 9.54, 11.1], [3.34, 11.43, 7.18], [12.79, 1.25, 9.69], [6.64, 8.57, 9.45], [4.97, 7.73, 13.35], [9.19, 8.88, 12.77], [7.36, 9.99, 4.91], [2.89, 10.67, 13.68], [0.62, 10.11, 5.34], [7.37, 6.78, 12.09], [1.08, 12.6, 10.09], [3.54, 8.16, 5.23], [6.88, 13.04, 8.99], [9.89, 9.99, 6.26], [3.4, 10.93, 10.85], [7.89, 2.82, 7.96], [6.11, 10.68, 7.5], [9.8, 12.85, 11.37], [7.54, 4.71, 0.01], [11.02, 8.68, 3.94], [13.82, 2.42, 0.7], [7.92, 6.53, 7.83], [5.22, 11.2, 1.35], [4.67, 4.89, 13.87], [13.27, 6.11, 7.53], [10.54, 7.3, 8.87], [13.86, 4.63, 9.99], [7.08, 11.47, 13.07], [10.68, 12.66, 5.23], [0.21, 13.29, 2.26], [11.62, 11.43, 13.05], [6.3, 13.46, 3.0], [9.33, 9.67, 9.98], [13.55, 3.24, 5.16]]}}, "density": {"method": "The volume that VASP's r²SCAN+rVV10 gave after the learned potential's quench.", "known_error": "It was about 4% under the measured density in 32 chalcogenide glasses and films.", "g_per_cm3": 4.6}, "thermal_conductivity": {"method": "Calculated by the harmonic theory of Allen and Feldman, in r²SCAN+rVV10 without spin, by our plane-wave PAW DFT code. That relaxed the cell's atoms again at its volume, to 0.003 eV/Å, and found its force constants by perturbation theory, at 300 eV and Γ. They were interpolated to 4×4×4 wavevectors. The long-ranged forces of the Born charges are left out in this cell, where the filled and empty levels at that k-point, which may be a defect's, lie within 0.5 eV, and the levels there are smeared by 0.05 eV. A mode's diffusivity sums its couplings to the others by the heat flux, and we gave that sum's delta function a Gaussian's standard deviation of 0.46 meV, which is four spacings of the lower half of the modes. The modes have Bose–Einstein statistics, and the structure is frozen at every temperature. Anharmonicity, the long free paths of sound waves, any electrons' heat and a film's interfaces are left out.", "known_error": "It usually reads low, and it failed its check on changes. For about 35 chalcogenide glasses and films at room temperature, it gave a median of about 0.75 of the measured value, and 0.6 to 1.15 for eight in ten. Most bulk selenides read about 0.7, as did Ge₂Sb₂Te₅, the best-measured film, while one laboratory's films and two Te-rich glasses mostly read high. It followed the changes among bulk Ge–Ga–Se glasses, but among like tellurides it did worse than assuming none. Other temperatures are unchecked, and many such glasses soften or crystallise below 600 K.", "at_300_k_w_per_m_k": 0.18, "along_x_y_and_z_at_300_k_w_per_m_k": [0.182, 0.172, 0.186], "by_temperature_w_per_m_k": {"100 K": 0.16, "150 K": 0.171, "200 K": 0.176, "250 K": 0.178, "300 K": 0.18, "400 K": 0.181, "500 K": 0.182, "600 K": 0.183}}, "run_times": ["r²SCAN+rVV10 relaxation, perturbation theory and Allen–Feldman sums in our DFT code (103 atoms): 729 s on 16 vCPUs (AMD EPYC)."]}